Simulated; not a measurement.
{"formula": "NiGeAs4", "space_group": "P2_1/c", "property": "plasma frequency and Fermi velocity", "method": {"name": "r²SCAN", "program": "The DFT code and BoltzTraP2 26.3.1", "known_error": "In our tests on 28 metals, its plasma frequencies missed the measured ones by 13% in the median and were mostly too high, most of all in the magnets Fe and FeSn, at 1.7 and 2.6 times the measured."}, "notes": ["BoltzTraP2 interpolated the bands from 1952 irreducible k-points. The sums over the Fermi surface are at 300 K, without spin–orbit coupling. The plasma frequency is Drude's, unscreened. All electrons are taken to have one mean free path λ, which isn't calculated. Correlations that make electrons heavier are left out."], "structure": {"cell": {"a": 6.013, "b": 5.994, "c": 5.993, "beta": 90.19}, "sites": [["Ni", "2a", 0, 0, 0], ["Ge", "2d", 0.5, 0, 0.5], ["As", "4e", 0.0981, 0.1286, 0.3738], ["As", "4e", 0.3644, 0.6044, 0.3955]], "relaxed_in": "r²SCAN", "starting_structure": "a calculated one from the Alexandria database"}, "values": {"plasma_frequency_eV": 2.87, "rms_fermi_velocity_1e5_m_per_s": 4.75, "resistivity_times_mean_free_path_1e-16_ohm_m2": 31.2, "lowest_plasma_frequency_eV": 2.42, "highest_plasma_frequency_eV": 3.26, "resistivity_times_mean_free_path_along_best_axis_1e-16_ohm_m2": 25.8, "resistivity_times_mean_free_path_along_worst_axis_1e-16_ohm_m2": 40.4}, "ground_state": {"method": "r²SCAN", "program": "dft", "energy_above_hull_meV_per_atom": 97, "magnetic_order": "none"}, "notes_on_the_results": {"notes": ["The plasma frequency is 3.26 eV at 17° from the normal to the ab plane, 2.85 along b and 2.42 at 17° from a, with a root mean square of 2.87. On their own k-mesh, these sums have 0.25 states per eV and atom at the Fermi level.", "The resistivity times λ is 25.8 × 10⁻¹⁶ Ω m² at 19° from the normal to the ab plane, 30.7 along b and 40.4 at 19° from a, with a harmonic mean of 31.2."]}, "run_times": {"this_property": ["r²SCAN single point with band energies, 8 runs (12 atoms, 200 k-points): from 8 s (bands at 102 k-points) to 47 s (bands at 976 k-points) on 16 vCPUs, summing to 3.5 min.", "BoltzTraP2, band interpolation and Boltzmann transport, 4 runs (12 atoms): from 3 s (4 bands, 102 irreducible k-points) to 15 s (6 bands, 1,952 irreducible k-points) on 4 vCPUs (AMD EPYC), summing to 28 s.", "Together these used 58 vCPU-minutes."]}}